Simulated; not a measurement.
{"formula": "PtGeSe4", "space_group": "C2/m", "property": "one free layer's structure and bands, and the energy to peel it off the crystal", "method": {"name": "r²SCAN+rVV10, with HSE06 for the gap that is marked so", "program": "dft", "known_error": "In our tests its exfoliation energies lay within the wide scatter of measurements for three crystals and 35% under the one measurement for a fourth, the gaps of 11 monolayers were on average a fifth narrower than tunnelling spectra give on a substrate (which itself narrows them), and the ionisation energies of three dichalcogenides were within 0.15 eV of the usual values on a substrate, so that with the narrow gaps their affinities came out 0.4 to 0.6 eV too large, while wide-gap BN's ionisation energy was 1.5 eV too small. Those tests were all without HSE06."}, "notes": ["Here k is in the reciprocal vectors of the layer's cell.", "The layer's other figures leave out spin–orbit coupling.", "The shortest contact between the crystal's layers is Se–Se.", "The layer was relaxed with about 14 Å of vacuum between its images, keeping its symmetry, and wasn't tested for distortions or unstable vibrations. Its cell is converged to about 0.3% by its stress, with any steps made between relaxations in fixed cells.", "The space group and the ground state are the bulk crystal's, as are the sizes of the errors in the later notes, though their warnings about the method hold for the layer too."], "caution": "Some of these results are doubtful; see the notes after them.", "values": {"exfoliation_energy_meV_per_Å2": 22.0, "exfoliation_energy_meV_per_atom": 84, "layer_band_gap_eV": 0.94, "layer_gap_is_direct": false, "layer_least_direct_gap_eV": 1.25, "layer_valence_top_at": "Γ", "layer_conduction_bottom_at": "a point near k = (0.24, 0.27)", "layer_band_gap_hse06_eV": 1.4, "layer_band_gap_with_spin_orbit_eV": 0.97, "layer_ionisation_energy_eV": 5.69, "layer_electron_affinity_eV": 4.75, "layer_magnetic_order": "none", "layer_thickness_between_outermost_nuclei_Å": 2.89, "layer_strain_when_freed_percent": {"least": -0.6, "greatest": -0.3}, "layer_spacing_in_the_crystal_Å": 5.8, "shortest_contact_between_layers_Å": 3.62}, "structure": {"free_layer": {"layer_group_in_its_standard_setting": "p2/m11", "cell": {"a": 3.638, "b": 6.273, "gamma": 90.0}, "columns": ["element", "x", "y", "height_Å"], "atoms": [["Pt", 0.0, 0.0, 0.0], ["Ge", 0.5, 0.5, 0.0], ["Se", 0.0, 0.6738, -1.443], ["Se", 0.5, 0.1634, -1.37], ["Se", 0.5, 0.8366, 1.37], ["Se", 0.0, 0.3262, 1.443]], "relaxed_in": "r²SCAN+rVV10"}, "bulk_crystal": {"cell": {"a": 11.786, "b": 3.66, "c": 6.29, "beta": 100.46}, "sites": [["Pt", "2a", 0, 0, 0], ["Ge", "2d", 0, 0.5, 0.5], ["Se", "4i", 0.124, 0, 0.368], ["Se", "4i", 0.382, 0, 0.1223]], "relaxed_in": "r²SCAN+rVV10", "starting_structure": "a calculated one from the Alexandria database"}}, "ground_state": {"method": "r²SCAN+rVV10", "program": "dft", "energy_above_hull_meV_per_atom": 0, "magnetic_order": "none"}, "notes_on_the_results": {"notes": ["Where the edges lie is less sure than the gap, since other valleys may come close.", "In HSE06, by the DFT code, at the same positions and without spin–orbit coupling, the layer's gap is 1.40 eV, indirect by 0.24 eV. The crystal's gap in HSE06 is 0.99 eV.", "In the DFT code's r²SCAN+rVV10, the layer's gap is 0.97 eV with spin–orbit coupling and 0.94 eV without.", "The remaining notes are on the crystal's structure and ground state.", "At its size, the gap in r²SCAN+rVV10 is typically 20 to 40% too narrow, by our tests, and can be under half the real one."]}, "run_times": {"this_property": ["r²SCAN+rVV10 single point, 10 runs (6 atoms): from 13 s (30 k-points) to 42 s (315 k-points) on 4 vCPUs (AMD EPYC), summing to 4.9 min.", "r²SCAN+rVV10 single point (6 atoms, 315 k-points): 10 s on 16 vCPUs (AMD EPYC).", "r²SCAN+rVV10 relaxation in a fixed cell, 4 runs (6 atoms, 45 k-points, cell with vacuum): from 7 s (4 steps) to 9 s (5 steps) on 16 vCPUs (AMD EPYC), summing to 30 s.", "r²SCAN+rVV10 single point with band energies, 2 runs (6 atoms, 45 k-points, bands at 115 k-points, cell with vacuum): 10 to 13 s each on 16 vCPUs (AMD EPYC).", "r²SCAN+rVV10 single point with band energies, 2 runs (6 atoms, 45 k-points, bands at 25 k-points, cell with vacuum): 21 to 27 s each on 4 vCPUs (AMD EPYC).", "HSE06 single point with band energies (6 atoms, 70 k-points, bands at 5 k-points): 21 s on 32 vCPUs (AMD EPYC).", "HSE06 single point with band energies (6 atoms, 128 k-points, bands at 5 k-points): 22 s on 16 vCPUs (AMD EPYC).", "HSE06 single point (6 atoms, 70 k-points): 1.8 min on 32 vCPUs (AMD EPYC).", "HSE06 single point (6 atoms, 128 k-points): 45 s on 16 vCPUs (AMD EPYC).", "r²SCAN+rVV10+SOC single point with band energies (6 atoms, 30 k-points, bands at 14 k-points): 20 s on 16 vCPUs (AMD EPYC).", "Together these used 2.2 vCPU-hours."]}}